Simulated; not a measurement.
{"formula": "LaMgGa6", "space_group": "Pmm2", "property": "plasma frequency and Fermi velocity", "method": {"name": "r²SCAN", "program": "The DFT code and BoltzTraP2 26.3.1", "known_error": "In our tests on 28 metals, its plasma frequencies missed the measured ones by 13% in the median and were mostly too high, most of all in the magnets Fe and FeSn, at 1.7 and 2.6 times the measured."}, "notes": ["BoltzTraP2 interpolated the bands from 11025 irreducible k-points. The sums over the Fermi surface are at 300 K, without spin–orbit coupling. The plasma frequency is Drude's, unscreened. All electrons are taken to have one mean free path λ, which isn't calculated. Correlations that make electrons heavier are left out."], "structure": {"cell": {"a": 4.512, "b": 6.545, "c": 5.421}, "sites": [["La", "1a", 0, 0, 0], ["Mg", "1d", 0.5, 0.5, 0.2724], ["Ga", "1b", 0, 0.5, 0.9497], ["Ga", "1c", 0.5, 0, 0.4433], ["Ga", "2g", 0, 0.2816, 0.4848], ["Ga", "2h", 0.5, 0.2979, 0.7871]], "relaxed_in": "r²SCAN", "starting_structure": "a calculated one from the Alexandria database"}, "values": {"plasma_frequency_eV": 4.91, "rms_fermi_velocity_1e5_m_per_s": 7.11, "resistivity_times_mean_free_path_1e-16_ohm_m2": 15.6, "lowest_plasma_frequency_eV": 4.79, "highest_plasma_frequency_eV": 5.05, "resistivity_times_mean_free_path_along_best_axis_1e-16_ohm_m2": 14.6, "resistivity_times_mean_free_path_along_worst_axis_1e-16_ohm_m2": 16.9}, "ground_state": {"method": "r²SCAN", "program": "dft", "energy_above_hull_meV_per_atom": 132, "magnetic_order": "none"}, "notes_on_the_results": {"notes": ["The plasma frequency is 5.05 eV along c, 4.89 along a and 4.79 along b, with a root mean square of 4.91. On their own k-mesh, these sums have 0.37 states per eV and atom at the Fermi level.", "The resistivity times λ is 14.6 × 10⁻¹⁶ Ω m² along c, 15.5 along b and 16.9 along a, with a harmonic mean of 15.6."]}, "run_times": {"this_property": ["r²SCAN single point with band energies (8 atoms, 280 k-points, bands at 84 k-points): 57 s on 4 vCPUs (Intel Xeon).", "r²SCAN single point with band energies, 14 runs (8 atoms, 280 k-points): from 17 s (bands at 220 k-points) to 2.4 min (bands at 2,757 k-points) on 16 vCPUs (Intel Xeon), summing to 12 min.", "BoltzTraP2, band interpolation and Boltzmann transport, 4 runs (8 atoms, 5 bands): from 5 s (84 irreducible k-points) to 13 s (1,422 irreducible k-points) on 4 vCPUs (AMD EPYC), summing to 33 s.", "BoltzTraP2, band interpolation and Boltzmann transport, 2 runs (8 atoms, 5 bands): 52 s (3,945 irreducible k-points) and 9.8 min (11,025 irreducible k-points) on 32 vCPUs (AMD EPYC).", "Together these used 9.0 vCPU-hours."]}}